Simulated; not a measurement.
{"material": "amorphous SiO₂/largely crystalline HfO₂ with an oxide layer of 75% Ge and 25% In", "family": "dipole layers between amorphous silica and largely crystalline hafnia", "design": {"dopant": "In", "codopant": "Ge", "share": 75}, "added_cations_1e14_per_cm2": {"Ge": 5.44, "In": 1.81}, "method": "Learned potentials made this structure. NEP89 quenched the two films, and PET-MAD relaxed them, and then, with every mass set to 25 u, melted the middle of the stack at 5000 K, held it at 3200 K for 4.5 ps, cooled it to 1400 K in 9 ps and then to 100 K, and relaxed it. r²SCAN at 500 eV (PAW, Γ point, dipole correction) then relaxed it for up to 12 steps, towards 0.12 eV/Å. Atoms tagged 0 stayed where the potentials put them, and those tagged 2 moved as one body. The undoped stacks' and crystalline oxides' values were calculated beforehand in the DFT code, with the same PAW files. A threshold shift is the vacuum step of a blank, which is the same stack with a layer of HfO₂, less this stack's.", "check_against_measurements": "This method missed its check: for six elements, differences between mean shifts were 0.32 V off, where 0.25 was allowed and predicting no change gives 0.44. That supports a large change's direction, and not its size. The other quantities are unchecked. No measured shift was compared for Ge. No measured shift was compared for In.", "limits": "There is no silicon channel, gate metal or fixed charge, and the layer was put at the interface by hand. The potentials have no explicit long-range electrostatics. PET-MAD's energies favour large dipoles more than r²SCAN's do, so it probably exaggerates differences between layers. The slab's free faces can set its gap. The melt's height is fixed by an assumed volume for each oxide, which the added thickness mostly repeats.", "note": "This is one small glass. Its step scatters from glass to glass by 0.6 to 1.2 V, depending on the layer, so only the mean of many is a prediction. A state's shares are as the DFT code divides it among the atoms, and another division would give other shares.", "zero_of_the_shifts": "The blank only adds HfO₂ to HfO₂, which should shift nothing, yet its vacuum step lies 0.26 ± 0.05 V from that of the stack with no layer, for an unknown cause. So the zero of these shifts is unsure by about that much, and those from the blank were mostly more negative than the measured ones. This layer's mean shift is negative from the blank and positive from the stack with no layer, so the calculation doesn't show which way it moves a threshold.", "threshold_shift_of_all_cells_V": {"mean": -0.107, "standard_error": 0.071, "cells": 124, "mean_from_the_stack_with_no_layer": 0.168}, "r2SCAN": {"vacuum_step_hafnia_less_silica_eV": -1.434, "slab_gap_eV": 3.976, "highest_filled_state_shares": {"O": 0.95, "Si": 0.0, "Hf": 0.03, "Ge": 0.01, "In": 0.0}, "lowest_empty_state_shares": {"O": 0.57, "Si": 0.03, "Hf": 0.1, "Ge": 0.16, "In": 0.14}, "threshold_shift_V": 0.468, "largest_force_left_eV_per_angstrom": 0.106, "dopants": {"Ge": {"effective_coordination_number": 4.07, "oxygen_bond_angstrom": 1.771, "share_of_its_oxygens_on_Si": 0.32, "share_of_its_oxygens_on_Hf": 0.64}, "In": {"effective_coordination_number": 4.32, "oxygen_bond_angstrom": 2.09, "share_of_its_oxygens_on_Si": 0.6, "share_of_its_oxygens_on_Hf": 0.4}}, "Si_O_Si_bridges": 42, "oxygens_on_one_Si": 12, "O_O_bonds": 0}, "HSE06_on_that_structure": {"vacuum_step_hafnia_less_silica_eV": -1.543, "slab_gap_eV": 5.08}, "structure_from_the_learned_potentials": {"cell_angstrom": [10.5, 10.5, 29.0], "elements": "O Si Si Si O O O Si O O O O O O O Si O O Si Si O O Si O O Si O O Si O Si O Si O Si O O O Si O O O O O Si Si O O O Si O O O O Si O O Si O O O O O Si O Si O Si Si Si O O O O Hf O O O Hf Hf O Hf O Hf Hf O O Hf O O O O Hf O O O O Hf Hf O O O Hf O O Hf O O O O Hf O Hf Hf O O Hf Hf Hf O O O O O O O O O Hf O O Hf Hf Hf Hf O O O O Hf O O O O O Ge O In Ge In Ge O O Ge O O O O O O Ge O Ge O O O O", "tags": "00010101100101010011101101110001011110000001000010010101011110101100010112121211111222221212111212222222112122211212121121221211112122121122211111111111111111111111111", "positions_angstrom": [[7.743, 0.365, 5.655], [9.655, 6.299, 8.274], [7.18, 1.645, 6.53], [8.422, 6.02, 11.238], [1.966, 5.513, 5.857], [2.388, 3.376, 9.739], [10.245, 7.582, 7.489], [2.931, 9.7, 10.326], [2.851, 0.817, 10.498], [6.762, 8.245, 5.461], [7.498, 1.3, 8.108], [0.864, 2.131, 11.428], [8.402, 5.485, 7.624], [5.652, 1.046, 11.896], [0.429, 5.288, 8.196], [5.752, 4.251, 15.202], [3.124, 0.401, 6.882], [3.268, 7.054, 7.62], [0.692, 8.64, 12.371], [4.28, 6.576, 13.777], [4.823, 4.292, 11.338], [9.973, 4.476, 5.904], [5.386, 5.759, 11.092], [4.04, 7.926, 14.692], [5.882, 6.712, 7.448], [1.272, 5.859, 13.337], [6.942, 5.704, 10.677], [7.064, 10.063, 10.198], [1.796, 0.036, 7.752], [5.55, 1.588, 6.331], [4.544, 6.226, 8.206], [1.904, 8.992, 11.351], [3.195, 3.532, 8.298], [9.296, 6.423, 9.894], [1.333, 2.824, 12.825], [8.988, 2.357, 13.979], [0.927, 4.381, 12.78], [1.057, 1.199, 8.646], [6.973, 10.341, 8.657], [4.412, 6.795, 5.322], [4.245, 4.676, 7.824], [9.366, 8.758, 5.47], [4.045, 2.17, 8.407], [9.282, 4.407, 15.43], [7.913, 9.271, 6.05], [8.308, 4.665, 6.226], [7.144, 5.593, 5.423], [2.264, 9.379, 8.797], [5.173, 6.684, 12.442], [2.872, 6.86, 6.042], [5.365, 10.351, 8.299], [4.622, 6.419, 9.807], [7.734, 9.245, 7.699], [4.49, 9.379, 10.817], [6.051, 6.814, 5.836], [8.875, 4.711, 12.168], [7.751, 3.126, 6.2], [8.336, 8.745, 12.711], [1.009, 9.15, 13.861], [6.301, 9.372, 18.164], [0.634, 6.986, 12.382], [1.903, 3.441, 7.286], [8.278, 7.168, 12.35], [0.908, 4.65, 6.763], [2.878, 5.951, 13.345], [5.907, 10.072, 11.373], [0.64, 10.018, 6.781], [0.274, 8.526, 6.289], [4.538, 0.976, 7.449], [1.728, 1.897, 10.03], [1.712, 7.989, 5.652], [3.394, 0.762, 15.356], [8.827, 9.249, 17.753], [2.209, 5.845, 21.857], [9.776, 2.519, 19.535], [10.182, 2.35, 21.651], [6.554, 8.065, 15.991], [2.21, 9.346, 21.86], [4.643, 2.174, 19.457], [4.496, 5.934, 19.444], [5.677, 1.788, 17.876], [9.736, 5.787, 19.587], [0.353, 5.654, 17.691], [3.675, 9.344, 23.258], [6.34, 0.601, 22.156], [7.455, 2.352, 21.858], [4.927, 5.85, 21.673], [6.34, 7.599, 22.156], [5.418, 6.648, 17.722], [4.97, 0.598, 23.63], [3.587, 0.264, 19.769], [7.786, 4.101, 23.674], [9.894, 9.307, 19.536], [6.022, 4.139, 19.615], [1.262, 9.605, 18.488], [7.452, 9.351, 21.861], [4.787, 3.017, 14.718], [3.675, 2.344, 23.258], [8.932, 2.349, 23.238], [10.224, 7.6, 23.605], [7.784, 0.602, 23.673], [10.18, 5.849, 21.65], [3.674, 5.844, 23.255], [4.927, 9.35, 21.674], [2.921, 5.843, 18.006], [9.958, 2.013, 15.806], [2.527, 7.594, 23.674], [8.466, 0.749, 16.298], [2.527, 4.094, 23.673], [4.97, 7.596, 23.631], [1.095, 0.595, 22.138], [0.76, 7.471, 19.846], [1.938, 7.576, 18.134], [1.095, 4.094, 22.136], [6.082, 0.603, 20.081], [2.527, 0.594, 23.678], [7.434, 7.587, 17.815], [8.932, 5.848, 23.238], [1.994, 3.969, 18.084], [3.59, 4.007, 19.471], [10.226, 4.096, 23.606], [3.491, 7.745, 19.613], [10.223, 0.599, 23.606], [4.97, 4.098, 23.632], [6.051, 7.481, 20.044], [4.928, 2.351, 21.675], [8.84, 0.596, 19.521], [8.131, 2.656, 18.158], [4.968, 9.202, 19.624], [2.53, 3.624, 16.152], [2.21, 2.343, 21.86], [9.676, 9.263, 15.871], [1.094, 7.596, 22.136], [8.931, 9.349, 23.238], [7.356, 0.65, 18.05], [7.454, 5.85, 21.859], [8.972, 7.198, 16.306], [8.766, 4.134, 20.093], [7.785, 7.599, 23.672], [6.34, 4.1, 22.156], [10.18, 9.349, 21.651], [2.763, 1.995, 18.266], [0.785, 0.921, 20.066], [8.762, 7.617, 19.603], [1.026, 2.262, 14.351], [2.97, 2.389, 15.002], [6.81, 9.274, 12.465], [4.983, 2.749, 12.556], [7.157, 4.094, 18.256], [2.301, 9.554, 15.403], [2.077, 0.564, 18.957], [8.055, 5.61, 18.184], [2.954, 2.63, 13.108], [8.567, 3.992, 13.744], [0.206, 2.731, 17.666], [8.668, 9.063, 14.242], [0.814, 4.116, 19.882], [0.94, 8.177, 16.456], [6.826, 4.198, 13.955], [0.485, 0.305, 15.984], [10.071, 5.884, 16.082], [3.585, 8.673, 17.111], [4.905, 7.751, 16.318], [6.338, 4.176, 16.671], [9.72, 9.205, 11.9], [0.783, 6.052, 14.859], [4.969, 5.675, 14.977]]}, "structure_after_r2SCAN": {"cell_angstrom": [10.5, 10.5, 29.0], "elements": "O Si Si Si O O O Si O O O O O O O Si O O Si Si O O Si O O Si O O Si O Si O Si O Si O O O Si O O O O O Si Si O O O Si O O O O Si O O Si O O O O O Si O Si O Si Si Si O O O O Hf O O O Hf Hf O Hf O Hf Hf O O Hf O O O O Hf O O O O Hf Hf O O O Hf O O Hf O O O O Hf O Hf Hf O O Hf Hf Hf O O O O O O O O O Hf O O Hf Hf Hf Hf O O O O Hf O O O O O Ge O In Ge In Ge O O Ge O O O O O O Ge O Ge O O O O", "tags": "00010101100101010011101101110001011110000001000010010101011110101100010112121211111222221212111212222222112122211212121121221211112122121122211111111111111111111111111", "positions_angstrom": [[7.743, 0.365, 5.655], [9.655, 6.299, 8.274], [7.18, 1.645, 6.53], [8.405, 5.926, 11.116], [1.966, 5.513, 5.857], [2.395, 3.371, 9.74], [10.245, 7.582, 7.489], [2.889, 9.701, 10.301], [2.89, 0.827, 10.462], [6.762, 8.245, 5.461], [7.498, 1.3, 8.108], [0.769, 2.027, 11.29], [8.402, 5.485, 7.624], [5.533, 0.726, 12.142], [0.429, 5.288, 8.196], [5.684, 4.094, 14.965], [3.124, 0.401, 6.882], [3.268, 7.054, 7.62], [0.528, 8.557, 12.149], [4.188, 6.374, 13.562], [5.018, 4.119, 11.067], [9.973, 4.476, 5.904], [5.423, 5.659, 10.962], [3.865, 7.734, 14.442], [5.882, 6.712, 7.448], [1.248, 5.771, 13.008], [6.943, 5.808, 10.466], [7.02, 10.187, 10.214], [1.796, 0.036, 7.752], [5.55, 1.588, 6.331], [4.544, 6.226, 8.206], [1.81, 9.084, 11.326], [3.195, 3.532, 8.298], [9.322, 6.45, 9.865], [1.257, 2.782, 12.632], [8.908, 2.234, 13.662], [0.788, 4.312, 12.51], [1.057, 1.199, 8.646], [6.973, 10.341, 8.657], [4.412, 6.795, 5.322], [4.245, 4.676, 7.824], [9.366, 8.758, 5.47], [4.045, 2.17, 8.407], [9.272, 4.325, 15.068], [7.913, 9.271, 6.05], [8.308, 4.665, 6.226], [7.144, 5.593, 5.423], [2.264, 9.379, 8.797], [5.222, 6.483, 12.35], [2.872, 6.86, 6.042], [5.365, 10.351, 8.299], [4.556, 6.391, 9.797], [7.734, 9.245, 7.699], [4.414, 9.269, 10.709], [6.051, 6.814, 5.836], [8.764, 4.499, 11.845], [7.751, 3.126, 6.2], [8.216, 8.54, 12.496], [0.695, 9.041, 13.688], [6.26, 9.235, 17.713], [0.621, 6.92, 12.084], [1.903, 3.441, 7.286], [8.354, 6.921, 12.389], [0.908, 4.65, 6.763], [2.846, 5.807, 12.916], [5.818, 9.902, 11.314], [0.64, 10.018, 6.781], [0.274, 8.526, 6.289], [4.538, 0.976, 7.449], [1.738, 1.884, 9.985], [1.712, 7.989, 5.652], [3.331, 0.628, 14.925], [8.789, 9.112, 17.304], [2.082, 5.736, 21.388], [9.693, 2.388, 19.073], [10.055, 2.241, 21.182], [6.456, 7.939, 15.512], [2.083, 9.237, 21.391], [4.561, 2.05, 18.993], [4.43, 5.814, 19.016], [5.574, 1.635, 17.406], [9.646, 5.719, 19.135], [0.29, 5.592, 17.293], [3.548, 9.235, 22.789], [6.213, 0.492, 21.687], [7.328, 2.244, 21.389], [4.8, 5.742, 21.205], [6.213, 7.49, 21.687], [5.346, 6.584, 17.317], [4.843, 0.489, 23.161], [3.496, 0.16, 19.332], [7.658, 3.992, 23.206], [9.794, 9.206, 19.077], [5.952, 4.016, 19.245], [1.201, 9.462, 18.15], [7.325, 9.242, 21.392], [4.795, 2.806, 14.47], [3.548, 2.235, 22.789], [8.805, 2.24, 22.77], [10.097, 7.491, 23.136], [7.657, 0.493, 23.204], [10.054, 5.74, 21.182], [3.547, 5.736, 22.787], [4.8, 9.241, 21.206], [2.87, 5.737, 17.582], [9.864, 1.923, 15.479], [2.4, 7.485, 23.205], [8.414, 0.598, 15.885], [2.4, 3.986, 23.205], [4.844, 7.487, 23.162], [0.968, 0.486, 21.67], [0.648, 7.338, 19.422], [1.878, 7.452, 17.771], [0.968, 3.985, 21.667], [5.988, 0.483, 19.606], [2.4, 0.485, 23.21], [7.403, 7.491, 17.297], [8.805, 5.739, 22.769], [1.933, 3.883, 17.686], [3.506, 3.887, 19.052], [10.098, 3.987, 23.138], [3.395, 7.595, 19.245], [10.096, 0.49, 23.137], [4.844, 3.989, 23.163], [5.943, 7.386, 19.611], [4.801, 2.242, 21.206], [8.748, 0.483, 19.061], [8.084, 2.515, 17.648], [4.853, 9.075, 19.127], [2.546, 3.568, 15.797], [2.083, 2.234, 21.391], [9.657, 9.203, 15.43], [0.968, 7.487, 21.667], [8.804, 9.24, 22.769], [7.251, 0.534, 17.584], [7.327, 5.741, 21.39], [8.938, 7.128, 15.774], [8.592, 4.024, 19.518], [7.658, 7.49, 23.204], [6.213, 3.991, 21.688], [10.053, 9.24, 21.182], [2.688, 1.889, 17.816], [0.697, 0.852, 19.592], [8.661, 7.52, 19.164], [0.98, 2.185, 14.123], [2.967, 2.293, 14.704], [6.659, 8.814, 12.15], [4.948, 2.587, 12.3], [7.202, 4.002, 17.975], [2.201, 9.481, 15.104], [1.995, 0.461, 18.502], [8.019, 5.55, 17.699], [2.898, 2.678, 12.855], [8.483, 3.868, 13.453], [0.154, 2.679, 17.269], [8.46, 9.16, 13.93], [0.683, 4.021, 19.466], [0.936, 8.077, 16.106], [6.766, 4.126, 13.726], [0.453, 0.249, 15.743], [10.052, 5.814, 15.673], [3.584, 8.678, 16.862], [4.826, 7.723, 15.995], [6.254, 4.076, 16.435], [9.552, 9.014, 11.61], [0.85, 5.971, 14.55], [4.775, 5.432, 14.747]]}, "run_times": ["melt and quench of 2 cells with the learned potential PET-MAD, 64 runs (167 atoms): 2,345 to 8,513 s each on 4 vCPUs (AMD EPYC, Intel Xeon).", "r²SCAN relaxation, 126 runs (167 atoms): 116 to 744 s each on 16 vCPUs (AMD EPYC, Intel Xeon).", "HSE06 single point, 4 runs (167 atoms): 436 to 985 s each on 16 vCPUs (AMD EPYC, Intel Xeon).", "r²SCAN relaxation (167 atoms): 988 s on 16 vCPUs (Intel Xeon)."]}